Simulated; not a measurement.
{"formula": "Cs2NaBiCl6", "space_group": "Fm-3m", "property": "an insulator's quasiparticle gap, as photoemission measures it", "method": {"name": "G₀W₀, starting from the crystal as relaxed in r²SCAN+rVV10", "program": "dft", "settings": {"start": "PBE"}, "as_run": ["G₀W₀ from PBE, by the DFT code, on the structure that r²SCAN+rVV10 relaxed in the DFT code, with the screening's full dependence on frequency and without spin–orbit coupling or phonons."], "by_quantity": ["band gap, least direct gap: G₀W₀ from PBE"], "in_general": "One step of many-body perturbation theory corrects a starting functional's band edges for screened exchange and correlation. Excitons, phonons and spin–orbit coupling, which usually lower absorption edges, are left out. Started from r²SCAN it averaged 0.1 eV above 24 simple solids' measured gaps, and started from HSE06 0.3, scattering by 0.2. From r²SCAN, shallow filled d levels left gaps too narrow, by 1.4 eV in CuCl and 0.5 in ZnO, probably partly because our basis is incomplete. The DFT code calculates the quasiparticle levels. Our own scripts extrapolate them in plane waves and k-points, interpolate the corrections onto the crystal's denser bands, and for heavy atoms may estimate spin–orbit coupling from its effect in r²SCAN.", "caveats": ["One step of GW depends on its start. From PBE it usually leaves gaps too narrow, most with shallow filled d levels, or where it more than doubles PBE's gap."]}, "notes": ["G₀W₀ from PBE, by the DFT code, on the structure that r²SCAN+rVV10 relaxed in the DFT code, with the screening's full dependence on frequency and without spin–orbit coupling or phonons."], "caution": "Some of these results are doubtful; see the notes after them.", "structure": {"cell": {"a": 10.767}, "sites": [["Cs", "8c", 0.25, 0.25, 0.25], ["Na", "4a", 0, 0, 0], ["Bi", "4b", 0.5, 0.5, 0.5], ["Cl", "24e", 0.2502, 0, 0]], "relaxed_in": "r²SCAN+rVV10", "starting_structure": "a measured one from the Crystallography Open Database"}, "values": {"band_gap_by_G₀W₀_from_PBE_in_eV": 5.88, "least_direct_gap_by_G₀W₀_from_PBE_in_eV": 6.09, "excess_of_the_least_direct_gap_over_the_band_gap_by_G₀W₀_from_PBE_in_eV": 0.2}, "notes_on_the_results": {"notes": ["Band gap by G₀W₀: 5.88 eV, indirect, from W to L. The least direct gap is 6.09 eV, at L.", "In PBE, G₀W₀'s two edge states lie 3.76 eV apart. With bare exact exchange in place of PBE's exchange and correlation they would lie 10.6 eV apart, so screening takes back 4.7 eV. The quasiparticles' weights Z are 0.79 at the top and 0.82 at the bottom.", "Convergence: 16 k-points, with the screening and the empty bands cut off at 100 eV, give an unconverged 5.64 eV. Extrapolating the mesh, from 8 and 16 points, changes that by −0.01 eV. Extrapolating the basis, by runs with harder PAW files and cutoffs of up to 260 eV on a coarser mesh, and by a remainder that is fitted to higher cutoffs in small cells, changes it by +0.25 eV. An edge lies between the mesh's points, where the correction is interpolated. The numerical error is about ±0.10 eV, mostly from carrying the basis's effect from the coarser mesh to the edge states.", "Spin–orbit coupling narrows r²SCAN's gap by 0.99 eV."], "on_the_method": {"caveats": ["An edge lies between the mesh's points, where the correction is interpolated. The numerical error is about ±0.10 eV, mostly from carrying the basis's effect from the coarser mesh to the edge states."], "uncertainty_of_the_calculation": {"band gap": "0.1 eV"}}}, "run_times": {"this_calculation": ["G₀W₀@PBE quasiparticle energies with their ground state, 5 runs (10 atoms): from 12 s (1 k-point, 751 bands, 100 eV screening cutoff) to 82 s (1 k-point, 1,548 bands, 165 eV screening cutoff) on 4 vCPUs (AMD EPYC), summing to 4.1 min.", "G₀W₀@PBE quasiparticle energies with their ground state (10 atoms, 1 k-point, 3,016 bands, 260 eV screening cutoff): 2.4 min on 16 vCPUs (AMD EPYC).", "r²SCAN+rVV10 single point with band energies (10 atoms, 3×3×3 k-mesh, bands at 1 k-point): 4 s on 4 vCPUs (AMD EPYC).", "r²SCAN single point, 2 runs (10 atoms): 4 s (3×3×3 k-mesh) and 4 s (5×5×5 k-mesh) on 4 vCPUs (AMD EPYC).", "r²SCAN single point with band energies, 2 runs (10 atoms, 3×3×3 k-mesh): 6 s (bands at 22 k-points) and 10 s (bands at 13 k-points) on 4 vCPUs (AMD EPYC).", "r²SCAN+SOC single point with band energies (10 atoms, 3×3×3 k-mesh, with a search for the band edges over many further k-points): 10 s on 16 vCPUs (Intel Xeon).", "Together these used 59 vCPU-minutes."]}}